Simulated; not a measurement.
{"material": "amorphous C₅₃Si₄₇ at 2.406 g/cm³", "nominal_atomic_percent": {"C": 53.0, "Si": 47.0}, "how_its_cells_were_made": "Learned potentials (NEPs) cooled 6 melts of about 100 atoms (starting temperature 3300 to 3900 K) at 7.1 to 34 K/ps, at the stated density. Of several coolings of each, the amorphous one of lowest energy was annealed by the learned potential PET-MAD. The amorphous ones were 6 from the NEP fitted to PBEsol. VASP, in r²SCAN+rVV10 without spin, then relaxed each glass's atoms at 0 K. Springs hindered gas molecules from forming while it was hot. The density is an input. So fast a quench leaves far more dangling bonds than a real film has, and the composition may really crystallise or unmix.", "cell": "Number 6 of 6. One cell's values scatter about the glass's.", "atoms_in_the_cell": {"C": 53, "Si": 47}, "structure": {"method": "A learned potential's quench, last relaxed in r²SCAN+rVV10 by our DFT code.", "cubic_cell_side_angstrom": 11.053, "positions_angstrom": {"C": [[8.29, 3.38, 1.7], [3.02, 10.19, 7.76], [3.32, 3.62, 1.75], [4.77, 0.96, 2.01], [6.37, 8.53, 6.52], [1.49, 5.86, 5.83], [10.06, 7.02, 6.99], [1.65, 3.1, 4.45], [9.95, 5.61, 10.28], [2.7, 9.28, 10.73], [0.18, 3.59, 1.68], [0.48, 0.62, 8.7], [2.8, 2.2, 7.49], [10.34, 8.32, 0.2], [3.45, 5.15, 8.33], [3.9, 2.01, 10.1], [8.15, 8.46, 9.46], [5.03, 2.56, 5.16], [4.19, 9.95, 5.4], [5.66, 0.53, 7.69], [8.38, 9.8, 9.58], [4.25, 6.67, 1.15], [5.38, 9.39, 1.25], [4.59, 10.51, 4.26], [2.1, 8.82, 0.79], [6.48, 6.23, 8.69], [6.84, 1.19, 10.66], [5.55, 9.37, 9.11], [10.96, 9.98, 2.82], [5.81, 4.29, 0.15], [7.99, 2.33, 6.28], [5.07, 5.55, 5.99], [9.11, 7.64, 6.52], [0.34, 10.57, 9.3], [11.03, 2.79, 6.64], [7.68, 0.22, 2.52], [9.78, 4.38, 4.46], [1.46, 7.59, 8.72], [0.42, 3.1, 9.95], [5.95, 6.73, 3.49], [4.37, 6.96, 10.68], [1.64, 6.05, 11.03], [7.23, 6.63, 0.73], [9.98, 1.64, 3.75], [1.31, 0.12, 4.86], [7.21, 0.77, 3.68], [1.2, 7.18, 2.76], [5.6, 3.32, 8.25], [9.88, 0.81, 0.58], [5.85, 5.32, 3.1], [1.79, 1.36, 1.65], [1.04, 8.6, 5.65], [9.19, 10.34, 5.46]], "Si": [[9.95, 10.17, 10.56], [0.42, 4.65, 0.15], [1.6, 10.97, 2.86], [0.27, 7.01, 10.14], [8.81, 7.15, 10.81], [5.41, 5.14, 7.84], [9.75, 3.39, 2.84], [8.45, 2.14, 0.23], [9.65, 0.28, 2.4], [8.11, 9.05, 6.03], [4.58, 4.81, 1.53], [3.7, 3.32, 8.68], [7.15, 4.77, 1.43], [4.6, 8.86, 10.61], [2.35, 10.0, 5.94], [6.72, 10.9, 9.22], [2.42, 6.97, 1.42], [3.5, 1.94, 0.98], [6.65, 7.98, 8.42], [2.84, 6.36, 9.59], [5.7, 2.69, 10.13], [9.35, 2.91, 7.39], [8.6, 1.01, 4.92], [5.38, 1.17, 3.84], [3.16, 2.94, 5.71], [6.03, 6.0, 10.4], [0.81, 7.25, 6.98], [4.05, 10.3, 2.44], [3.79, 0.83, 8.37], [5.72, 7.16, 5.31], [1.8, 3.12, 2.56], [1.0, 2.34, 8.19], [3.19, 5.16, 6.44], [4.97, 9.88, 7.22], [6.1, 2.15, 6.86], [1.93, 9.4, 9.03], [0.4, 8.57, 1.73], [9.61, 3.75, 9.66], [8.18, 3.96, 5.17], [1.37, 7.19, 4.48], [10.93, 9.9, 4.78], [5.8, 4.31, 4.72], [0.45, 1.74, 4.94], [5.87, 7.58, 1.79], [6.28, 0.16, 1.21], [0.39, 4.27, 5.35], [0.34, 1.99, 0.58]]}}, "density": {"method": "It's an input.", "g_per_cm3": 2.41}, "pressure": {"method": "The static pressure at that density, in r²SCAN+rVV10 by our DFT code.", "known_error": "It was within 1.5 GPa of VASP's in 19 films. It depends on the quench, and isn't a prediction of a deposited film's stress.", "gpa": -9.9}, "thermal_conductivity": {"method": "Calculated by the harmonic theory of Allen and Feldman, in r²SCAN+rVV10 without spin, by our plane-wave PAW DFT code. That relaxed the cell's atoms again at its volume, to 0.003 eV/Å, and found its force constants by perturbation theory, at 500 eV and the k-point (¼, ¼, ¼). They were interpolated to 4×4×4 wavevectors. The long-ranged forces of the Born charges are left out in this cell, where the filled and empty levels at that k-point, which may be a defect's, lie within 0.5 eV, and the levels there are smeared by 0.05 eV. A mode's diffusivity sums its couplings to the others by the heat flux, and we gave that sum's delta function a Gaussian's standard deviation of 1.6 meV, which is four spacings of the lower half of the modes. The modes have Bose–Einstein statistics, and the structure is frozen at every temperature. Anharmonicity, the long free paths of sound waves, any electrons' heat and a film's interfaces are left out.", "known_error": "It failed its check, and can read far too low. For 17 films of silicon nitride, silicon and carbon at room temperature, it gave a median 0.7 of the measured value, and 0.4 to 1.0 for eight in ten. It told them apart no better than one constant does. Hydrogenated silicon came out at a third of the measured value, and a bulk diamond-like carbon at under a tenth. Three carbon films read 0.8 to 1.5 at room temperature, and 0.4 to 0.9 at 100 K.", "cautions": ["Some of these results are doubtful; see the notes after them."], "at_300_k_w_per_m_k": 1.1, "along_x_y_and_z_at_300_k_w_per_m_k": [1.15, 1.07, 1.08], "by_temperature_w_per_m_k": {"100 K": 0.468, "150 K": 0.723, "200 K": 0.899, "250 K": 1.02, "300 K": 1.1, "400 K": 1.19, "500 K": 1.25, "600 K": 1.28}, "notes_on_the_results": {"cautions": ["In this cell, halving or doubling the Gaussian changes the value at 300 K by 11%.", "In this cell, halving or doubling the Gaussian changes the value at 100 K by 23%."]}}, "notes_on_the_results": {"remarks": ["The cells that count have small voids, as 2% of their volume lies over 2.5 Å from any atom."]}, "run_times": ["r²SCAN+rVV10 relaxation, perturbation theory and Allen–Feldman sums in our DFT code (100 atoms): 477 s on 16 vCPUs (AMD EPYC)."]}